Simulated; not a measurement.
{"formula": "Ta3N5", "space_group": "Cmcm", "property": "a dopant's or impurity's charge states, levels and formation energy", "of": {"defect": "Ru on Ta's site", "site": ["Ta", "8f", 0, 0.1334, 0.56]}, "series": ["Guests on Ta's site in Ta3N5 (Cmcm)", "Ru on Ta's site in different crystals"], "results": {"r²SCAN": {"method": {"name": "r²SCAN supercell at one k-point, searched from several starting structures in PBEsol, corrected for its size, and set against HSE06's band edges, with the energies of the states that are stable or nearly so from a larger supercell of 160 atoms", "program": "VASP 6.6.1 for the supercells and the alignment of the band edges, and our DFT code for the host's permittivities, gap in HSE06 and competing phases, with our own scripts for the search, the relaxations and the size correction", "known_error": "As it's run here, against 33 measured levels of 4d and 5d metals on a site (21 in Si or Ge), this method was 0.18 eV off on average, or 14% of the gap (35% at worst), and mostly too high, where guessing mid-gap is 26% off. Any that it didn't find in the gap (5) count as at its edge. That passed our mark. The tests of the method as it's run here weren't blind: the calculation, and our rules for which values count, were refined after results on those cases had been seen, though nothing was fitted to them. Formation energies were checked only for 8 interstitial 3d metals in Si, and were 0.43 eV (16%) from measured ones on average, and mostly too low.", "formation_energies": "They are VASP's, all raised by 0.01 eV, which is our DFT code's difference from it on single points at a charge of 0, each with its own elements. That is because VASP's PAW files here are lighter."}, "values": {"host_band_gap_in_HSE06_eV": 2.27, "stable_charges": [3, 1, 0, -1, -2, -3], "further_charges_may_be_stable": true, "transition_levels": [{"charges": "+3/+1", "below_conduction_band_eV": 1.61}, {"charges": "+1/0", "above_valence_band_eV": 0.8, "below_conduction_band_eV": 1.47}, {"charges": "0/-1", "above_valence_band_eV": 1.41, "below_conduction_band_eV": 0.86}, {"charges": "-1/-2", "above_valence_band_eV": 1.57, "below_conduction_band_eV": 0.7}, {"charges": "-2/-3", "above_valence_band_eV": 2.15, "below_conduction_band_eV": 0.12}], "formation_energy_with_fermi_level_at_valence_band_top_eV": {"+3": 2.16, "+2": 2.92, "+1": 3.49, "0": 4.29, "-1": 5.7, "-2": 7.27, "-3": 9.42}, "formation_energy_with_fermi_level_in_mid_gap_eV": 4.29, "growth_for_these_energies": {"chemical_potentials_from_elements_at_0_K_eV": {"Ru": 0.0, "Ta": -1.74}, "in_equilibrium_with": ["elemental Ru", "solid Ta₃N₄ (structure from our own calculations)"]}, "unpaired_electrons": {"+3": 2, "+1": null, "0": 3, "-1": 2, "-2": 1, "-3": 0}, "capture_of_a_carrier": {"charge_before": -1, "captures": "hole", "zero_phonon_line_eV": 1.41, "relaxation_energy_eV": 0.44, "mean_phonon_energy_meV": 66, "huang_rhys_factor": 6.7, "classical_barrier_to_nonradiative_capture_eV": 0.53, "emission_peak_if_radiative_eV": 0.97, "emission_width_at_300_K_eV": 0.43}}, "bader_charges": {"method": "Bader's partition of r²SCAN's density in our DFT code, on VASP's structures and spins, in units of e. They are usually much smaller than formal charges.", "by_the_cell's_charge": {"+3": {"guest": 1.33, "atom_that_it_replaces": 2.69, "nearest_neighbours": [{"element": "N", "count": 6, "mean_charge": -1.13, "in_the_perfect_crystal": -1.63}]}, "+1": {"guest": 1.76, "atom_that_it_replaces": 2.69, "nearest_neighbours": [{"element": "N", "count": 4, "mean_charge": -1.34, "in_the_perfect_crystal": -1.61}]}, "0": {"guest": 1.71, "atom_that_it_replaces": 2.69, "nearest_neighbours": [{"element": "N", "count": 6, "mean_charge": -1.46, "in_the_perfect_crystal": -1.63}]}, "−1": {"guest": 1.49, "atom_that_it_replaces": 2.69, "nearest_neighbours": [{"element": "N", "count": 6, "mean_charge": -1.49, "in_the_perfect_crystal": -1.63}]}, "−2": {"guest": 1.29, "atom_that_it_replaces": 2.69, "nearest_neighbours": [{"element": "N", "count": 6, "mean_charge": -1.51, "in_the_perfect_crystal": -1.63}]}, "−3": {"guest": 1.13, "atom_that_it_replaces": 2.69, "nearest_neighbours": [{"element": "N", "count": 6, "mean_charge": -1.52, "in_the_perfect_crystal": -1.63}]}}}, "second_code": {"method": "Our DFT code repeated the stable states in r²SCAN as single points on VASP's structures and spins, with its own PAW files and its own energies of the elements. It then searched each for a lower electronic state, with the spin free and the atoms held. The structures, the band edges, any change in a larger supercell and any hydrogen-like estimate are taken from the first calculation, so those aren't checked.", "levels_above_valence_band": {"(+3/+1)": {"dft_eV": 0.7, "difference_as_percent_of_the_gap": 1.5}, "(+1/0)": {"VASP_eV": 0.8, "dft_eV": 0.83, "difference_as_percent_of_the_gap": 1.3}, "(0/−1)": {"VASP_eV": 1.41, "dft_eV": 1.41, "difference_as_percent_of_the_gap": 0.1}, "(−1/−2)": {"VASP_eV": 1.57, "dft_eV": 1.58, "difference_as_percent_of_the_gap": 0.4}, "(−2/−3)": {"VASP_eV": 2.15, "dft_eV": 2.18, "difference_as_percent_of_the_gap": 1.2}}, "formation_energy_from_the_elements_in_mid_gap": {"VASP_eV": 6.02, "dft_eV": 6.03, "difference_as_percent": 0.1}, "search_by_charge": {"+3": "It found no state more than 0.05 eV lower.", "+1": "It found no state more than 0.05 eV lower.", "0": "It found no state more than 0.05 eV lower.", "−1": "It found no state more than 0.05 eV lower.", "−2": "It found no state more than 0.05 eV lower.", "−3": "It found no state more than 0.05 eV lower."}}, "g0w0": {"method": "Our DFT code ran G₀W₀ from r²SCAN, without spin–orbit coupling, on the host's own cell, with a k-mesh of 4×4×2, and on the defect's closed shells, with the supercell's 80 sites and one k-point. A closed shell's quasiparticle gives the level with the atoms held, and our own code corrects that for the cell's size, taking its charge as a point. VASP's energy of the relaxation that follows is added where an electron leaves, and subtracted where one arrives. A level that takes several electrons at once is the mean of its steps. These levels weren't converged in the cell's size or checked against measurements, and a d or f level can depend strongly on the functional from which G₀W₀ starts.", "host's_gap_eV": 2.08, "levels": {"(−2/−3)": {"r²SCAN's_level_as_percent_of_HSE06's_gap": 95, "G₀W₀'s_level_above_its_valence_band_eV": 2.09, "as_percent_of_its_gap": 101, "steps": [{"from_charge": -3, "to_charge": -2, "G₀W₀'s_level_with_the_atoms_held_eV": 1.78, "r²SCAN's_relaxation_energy_eV": 0.27, "change_in_a_larger_supercell_eV": 0.04}]}}}}, "HSE06": {"method": {"name": "HSE06 supercell at one k-point, with the atoms relaxed from where r²SCAN left them after a search in PBEsol, and corrected for its size, with r²SCAN's changes of energy in a larger supercell of 160 atoms", "program": "Our DFT code, after the semilocal runs in VASP 6.6.1, with our own scripts for the search, the relaxations and the size correction", "known_error": "As it's run here, against 33 measured levels of 4d and 5d metals on a site (21 in Si or Ge), this method was 0.12 eV off on average, or 10% of the gap (32% at worst), and mostly too high, where guessing mid-gap is 26% off. Any that it didn't find in the gap (6) count as at its edge. That passed our mark. The tests of the method as it's run here weren't blind: the calculation, and our rules for which values count, were refined after results on those cases had been seen, though nothing was fitted to them."}, "values": {"host_band_gap_eV": 2.27, "stable_charges": [3, 0, -1, -2], "further_charges_may_be_stable": true, "transition_levels": [{"charges": "+3/0", "above_valence_band_eV": 0.87, "below_conduction_band_eV": 1.41}, {"charges": "0/-1", "above_valence_band_eV": 1.23, "below_conduction_band_eV": 1.04}, {"charges": "-1/-2", "above_valence_band_eV": 1.54, "below_conduction_band_eV": 0.73}], "capture_of_a_carrier": {"charge_before": -1, "captures": "hole", "zero_phonon_line_eV": 1.23, "relaxation_energy_eV": 0.48, "mean_phonon_energy_meV": 71, "huang_rhys_factor": 6.8, "classical_barrier_to_nonradiative_capture_eV": 0.29, "emission_peak_if_radiative_eV": 0.75, "emission_width_at_300_K_eV": 0.47}}}, "DD-RSH-CAM": {"method": {"name": "DD-RSH-CAM supercell at one k-point, with the atoms relaxed from where r²SCAN left them after a search in PBEsol, and also from where the other hybrid did, and corrected for its size, with r²SCAN's changes of energy in a larger supercell of 160 atoms", "program": "Our DFT code, after the semilocal runs in VASP 6.6.1, with our own scripts for the search, the relaxations and the size correction", "known_error": "As it's run here, against 31 measured levels of 4d and 5d metals on a site (21 in Si or Ge), this method was 0.17 eV off on average, or 13% of the gap (32% at worst), and mostly too high, where guessing mid-gap is 25% off. Any that it didn't find in the gap (6) count as at its edge. That passed our mark. It gave no value for 2 more. The tests of the method as it's run here weren't blind: the calculation, and our rules for which values count, were refined after results on those cases had been seen, though nothing was fitted to them."}, "values": {"host_band_gap_eV": 2.31, "stable_charges": [3, 0, -1, -2], "further_charges_may_be_stable": true, "transition_levels": [{"charges": "+3/0", "above_valence_band_eV": 0.96, "below_conduction_band_eV": 1.35}, {"charges": "0/-1", "above_valence_band_eV": 1.28, "below_conduction_band_eV": 1.03}, {"charges": "-1/-2", "above_valence_band_eV": 1.59, "below_conduction_band_eV": 0.72}], "capture_of_a_carrier": {"charge_before": -1, "captures": "hole", "zero_phonon_line_eV": 1.28, "relaxation_energy_eV": 0.45, "mean_phonon_energy_meV": 72, "huang_rhys_factor": 6.2, "classical_barrier_to_nonradiative_capture_eV": 0.39, "emission_peak_if_radiative_eV": 0.83, "emission_width_at_300_K_eV": 0.45}}}}, "formation_energy_from_the_elements_in_mid_gap": {"about": "The guest comes from its element at 0 K, and any atom that it replaces returns to its own, so no compound limits their chemical potentials. The Fermi level is in the middle of HSE06's gap, and each method has its own lowest charge there. The elements have r²SCAN's structures and magnetic orders in each method, but for weak moments and moves worth under 0.05 eV, and any change that r²SCAN found in a larger supercell is added in each. Unless it's noted otherwise, the r²SCAN and rev-vdW-DF2 values are VASP's, shifted by our DFT code's difference from it on single points in r²SCAN. The HSE06 value comes from the same code and supercells as its levels, with no dispersion forces. The rev-vdW-DF2 value comes from single points in VASP on r²SCAN's structures and spins, at each charge within 0.5 eV of the lowest in r²SCAN. HSE06's and rev-vdW-DF2's formation energies haven't been checked against measurements. HSE06's value rests on elemental Ru and Ta, and a hybrid is poorly suited to a metal with partly filled d bands.", "r²SCAN": {"program": "VASP, shifted towards our DFT code", "charge": 0, "energy_eV": 6.03}, "HSE06": {"program": "our DFT code", "charge": 0, "energy_eV": 6.08, "by_charge_with_fermi_level_at_valence_band_top_eV": {"+3": 3.49, "0": 6.08, "−1": 7.31, "−2": 8.85}}, "rev-vdW-DF2": {"program": "VASP, shifted towards our DFT code", "charge": 0, "energy_eV": 5.93}, "agreement": {"on_the_sign": "they agree", "spread_eV": 0.15, "spread_as_percent_of_the_mean_size": 2}}, "explaining_quantities": {"about": "These are for the first supercell, and the charges that came out stable, except those whose energy is only an estimate. Each functional relaxes from the last one's structure, and stops once it's predicted to gain under 8 meV more (16 in r²SCAN, after its first step), so distances may be a few hundredths of an Å off its own minimum, or still the last one's. One k-point can split bonds that should be equal, by as much as 6% for a soft centre in a narrow gap, and so a splitting of that size doesn't show a real distortion. A guest's move off its site may be false too. Orbitals are Kohn–Sham ones at the supercell's one k-point, which misses the band edges, and count from that functional's own valence-band top with no correction for the cell's charge, so they aren't transition levels. The nearest atoms needn't all be bonded.", "host_band_edges_on_r²SCAN's_structure_with_the_mean_potentials_aligned": {"r²SCAN": {"valence_band_top_eV": 0.0, "conduction_band_bottom_eV": 1.58}, "HSE06": {"valence_band_top_eV": -0.42, "conduction_band_bottom_eV": 1.85}}, "host_static_permittivity_in_r²SCAN_principal_values": [33.6, 38.1, 57.0], "r²SCAN": {"moments_and_shares": "within VASP's atomic spheres", "nearest_atoms_of_the_replaced_atom_Å": {"N": [1.95, 2.03, 2.04, 2.04, 2.23, 2.26]}, "by_charge": {"+3": {"nearest_atoms_Å": {"N": [1.94, 2.0, 2.03, 2.11, 2.22, 2.24]}, "guest_off_its_site_Å": 0.13, "largest_move_of_a_host_atom_Å": 1.24, "the_cell's_moment_μB": 2, "moment_on_the_guest_μB": 1.41, "highest_filled_orbital": {"eV": 0.35, "percent_on_the_guest": 42}, "lowest_empty_orbital": {"eV": 1.3, "percent_on_the_guest": 59}}, "+1": {"is_settled": false, "no_atom_moved_in_this_functional": true, "nearest_atoms_Å": {"N": [1.81, 1.95, 1.96, 1.98, 2.29, 2.32]}, "guest_off_its_site_Å": 0.08, "largest_move_of_a_host_atom_Å": 0.09, "the_cell's_moment_μB": 2, "moment_on_the_guest_μB": 1.16, "highest_filled_orbital": {"eV": -0.06, "percent_on_the_guest": 33}, "lowest_empty_orbital": {"eV": 0.74, "percent_on_the_guest": 44}}, "0": {"no_atom_moved_in_this_functional": true, "nearest_atoms_Å": {"N": [1.92, 1.98, 2.0, 2.02, 2.2, 2.23]}, "guest_off_its_site_Å": 0.03, "largest_move_of_a_host_atom_Å": 0.06, "the_cell's_moment_μB": 3, "moment_on_the_guest_μB": 1.87, "highest_filled_orbital": {"eV": 0.15, "percent_on_the_guest": 41}, "lowest_empty_orbital": {"eV": 1.04, "percent_on_the_guest": 58}}, "-1": {"nearest_atoms_Å": {"N": [2.0, 2.01, 2.03, 2.04, 2.23, 2.31]}, "guest_off_its_site_Å": 0.07, "largest_move_of_a_host_atom_Å": 0.12, "the_cell's_moment_μB": 2, "moment_on_the_guest_μB": 1.38, "highest_filled_orbital": {"eV": 0.74, "percent_on_the_guest": 61}, "lowest_empty_orbital": {"eV": 1.2, "percent_on_the_guest": 62}}, "-2": {"nearest_atoms_Å": {"N": [2.02, 2.04, 2.05, 2.06, 2.24, 2.38]}, "guest_off_its_site_Å": 0.13, "largest_move_of_a_host_atom_Å": 0.16, "the_cell's_moment_μB": 1, "moment_on_the_guest_μB": 0.74, "highest_filled_orbital": {"eV": 0.92, "percent_on_the_guest": 63}, "lowest_empty_orbital": {"eV": 1.73, "percent_on_the_guest": 53}}, "-3": {"nearest_atoms_Å": {"N": [2.01, 2.07, 2.08, 2.08, 2.28, 2.36]}, "guest_off_its_site_Å": 0.12, "largest_move_of_a_host_atom_Å": 0.21, "the_cell's_moment_μB": 0, "highest_filled_orbital": {"eV": 1.33, "percent_on_the_guest": 58}, "lowest_empty_orbital": {"eV": 2.13, "percent_on_the_guest": 1}}}}, "HSE06": {"moments_and_shares": "Hirshfeld's and Voronoi's, in our DFT code", "nearest_atoms_of_the_replaced_atom_Å": {"N": [1.95, 2.03, 2.04, 2.04, 2.23, 2.25]}, "by_charge": {"+3": {"nearest_atoms_Å": {"N": [1.94, 1.99, 2.02, 2.09, 2.21, 2.23]}, "guest_off_its_site_Å": 0.13, "largest_move_of_a_host_atom_Å": 1.21, "the_cell's_moment_μB": 2, "moment_on_the_guest_μB": 1.41, "highest_filled_orbital": {"eV": 0.33, "percent_on_the_guest": 27}, "lowest_empty_orbital": {"eV": 2.21, "percent_on_the_guest": 40}}, "0": {"nearest_atoms_Å": {"N": [1.92, 1.97, 2.01, 2.03, 2.19, 2.23]}, "guest_off_its_site_Å": 0.04, "largest_move_of_a_host_atom_Å": 0.06, "the_cell's_moment_μB": 3, "moment_on_the_guest_μB": 1.91, "highest_filled_orbital": {"eV": -0.09, "percent_on_the_guest": 23}, "lowest_empty_orbital": {"eV": 1.76, "percent_on_the_guest": 46}}, "-1": {"nearest_atoms_Å": {"N": [1.99, 2.03, 2.03, 2.04, 2.21, 2.3]}, "guest_off_its_site_Å": 0.07, "largest_move_of_a_host_atom_Å": 0.11, "the_cell's_moment_μB": 2, "moment_on_the_guest_μB": 1.41, "highest_filled_orbital": {"eV": 0.44, "percent_on_the_guest": 47}, "lowest_empty_orbital": {"eV": 2.09, "percent_on_the_guest": 48}}, "-2": {"nearest_atoms_Å": {"N": [2.04, 2.06, 2.07, 2.08, 2.23, 2.35]}, "guest_off_its_site_Å": 0.12, "largest_move_of_a_host_atom_Å": 0.15, "the_cell's_moment_μB": 1, "moment_on_the_guest_μB": 0.76, "highest_filled_orbital": {"eV": 0.74, "percent_on_the_guest": 50}, "lowest_empty_orbital": {"eV": 2.72, "percent_on_the_guest": 27}}}}, "DD-RSH-CAM": {"moments_and_shares": "Hirshfeld's and Voronoi's, in our DFT code", "nearest_atoms_of_the_replaced_atom_Å": {"N": [1.95, 2.03, 2.04, 2.04, 2.23, 2.25]}, "by_charge": {"+3": {"nearest_atoms_Å": {"N": [1.94, 2.0, 2.02, 2.1, 2.22, 2.23]}, "guest_off_its_site_Å": 0.13, "largest_move_of_a_host_atom_Å": 1.21, "the_cell's_moment_μB": 2, "moment_on_the_guest_μB": 1.51, "highest_filled_orbital": {"eV": 0.28, "percent_on_the_guest": 25}, "lowest_empty_orbital": {"eV": 2.41, "percent_on_the_guest": 33}}, "0": {"nearest_atoms_Å": {"N": [1.92, 1.97, 2.01, 2.03, 2.19, 2.23]}, "guest_off_its_site_Å": 0.04, "largest_move_of_a_host_atom_Å": 0.06, "the_cell's_moment_μB": 3, "moment_on_the_guest_μB": 2.0, "highest_filled_orbital": {"eV": -0.21, "percent_on_the_guest": 13}, "lowest_empty_orbital": {"eV": 1.93, "percent_on_the_guest": 45}}, "-1": {"nearest_atoms_Å": {"N": [1.99, 2.02, 2.04, 2.04, 2.2, 2.29]}, "guest_off_its_site_Å": 0.08, "largest_move_of_a_host_atom_Å": 0.11, "the_cell's_moment_μB": 2, "moment_on_the_guest_μB": 1.48, "highest_filled_orbital": {"eV": 0.36, "percent_on_the_guest": 46}, "lowest_empty_orbital": {"eV": 2.29, "percent_on_the_guest": 45}}, "-2": {"nearest_atoms_Å": {"N": [2.05, 2.06, 2.07, 2.07, 2.23, 2.34]}, "guest_off_its_site_Å": 0.11, "largest_move_of_a_host_atom_Å": 0.14, "the_cell's_moment_μB": 1, "moment_on_the_guest_μB": 0.8, "highest_filled_orbital": {"eV": 0.63, "percent_on_the_guest": 48}, "lowest_empty_orbital": {"eV": 2.83, "percent_on_the_guest": 17}}}}}, "structure": {"host": {"relaxed_in": "r²SCAN", "relaxed_by": "our DFT code", "cell": {"a": 3.872, "b": 10.262, "c": 10.298}, "sites": [["Ta", "4c", 0, 0.1966, 0.25], ["Ta", "8f", 0, 0.1334, 0.56], ["N", "4c", 0, 0.763, 0.25], ["N", "8f", 0, 0.047, 0.1187], ["N", "8f", 0, 0.3079, 0.0741]], "starting_structure": "a measured one from the Crystallography Open Database"}, "defect_in_r²SCAN": {"supercell_vectors_Å": [[0.0, -10.262, 0.0], [0.0, 0.0, 10.298], [-9.681, -5.131, 0.0]], "the_16_nearest_atoms_from_the_guest_by_charge_Å": {"+3": [["N", 1.84, 0.62, 0.12], ["N", -1.16, -1.42, 0.8], ["N", -0.06, -0.91, -1.81], ["N", -1.97, -0.6, 0.45], ["N", -0.18, 1.76, -1.34], ["N", -0.17, 1.14, 1.92], ["Ta", 1.78, 1.77, 1.92], ["Ta", -0.1, -2.81, -1.5], ["Ta", -0.13, 0.62, -3.16], ["Ta", 1.78, 2.4, -1.25], ["Ta", -2.02, 1.93, 2.05], ["Ta", -2.03, 2.51, -1.36], ["N", -0.08, -1.82, 3.24], ["Ta", 3.75, -0.02, -0.01], ["N", 1.7, 3.31, 0.59], ["N", -2.03, 3.23, 0.52]], "+1, not settled": [["N", 0.01, -1.7, 0.63], ["N", 0.02, -0.78, -1.79], ["N", -1.84, 0.66, 0.14], ["N", 1.86, 0.66, 0.15], ["N", 0.01, 1.13, 1.99], ["N", 0.0, 1.87, -1.38], ["Ta", 0.01, -2.7, -1.29], ["Ta", -0.01, 0.76, -3.19], ["Ta", -1.89, 1.83, 1.97], ["Ta", 1.93, 1.83, 1.97], ["Ta", -1.91, 2.48, -1.23], ["Ta", 1.91, 2.48, -1.22], ["N", 0.0, -1.76, 3.32], ["Ta", 3.85, 0.07, 0.01], ["Ta", -3.85, 0.08, 0.02], ["Ta", 0.02, -3.31, 2.02]], "0": [["N", 0.02, -1.8, 0.65], ["N", 0.0, -0.86, -1.79], ["N", -1.92, 0.56, 0.17], ["N", 1.93, 0.56, 0.16], ["N", 0.0, 1.77, -1.32], ["N", 0.01, 1.04, 1.98], ["Ta", 0.01, -2.74, -1.19], ["Ta", -0.01, 0.66, -3.17], ["Ta", -1.91, 1.72, 1.97], ["Ta", 1.94, 1.72, 1.97], ["Ta", -1.93, 2.38, -1.2], ["Ta", 1.93, 2.37, -1.2], ["N", 0.0, -1.85, 3.35], ["N", -1.94, 3.27, 0.64], ["N", 1.94, 3.27, 0.64], ["Ta", -3.86, -0.02, 0.02]], "-1": [["N", -1.91, 0.54, 0.19], ["N", 0.05, -1.88, 0.73], ["N", 0.03, -0.88, -1.83], ["N", 1.95, 0.55, 0.19], ["N", 0.02, 1.81, -1.31], ["N", 0.02, 1.07, 2.05], ["Ta", 0.02, -2.68, -1.08], ["Ta", 0.01, 0.66, -3.13], ["Ta", -1.88, 1.7, 2.0], ["Ta", -1.91, 2.36, -1.17], ["Ta", 1.95, 1.7, 1.99], ["Ta", 1.95, 2.35, -1.17], ["N", -1.94, 3.24, 0.67], ["Ta", -3.86, -0.04, 0.06], ["N", 1.98, 3.24, 0.68], ["N", 0.01, -1.88, 3.4]], "-2": [["N", 0.0, -0.88, -1.82], ["N", 0.02, -1.87, 0.82], ["N", -1.95, 0.58, 0.27], ["N", 1.96, 0.58, 0.26], ["N", 0.01, 1.86, -1.26], ["N", 0.01, 1.08, 2.12], ["Ta", 0.02, -2.64, -0.99], ["Ta", -0.01, 0.67, -3.05], ["Ta", -1.93, 2.36, -1.09], ["Ta", 1.94, 2.36, -1.1], ["Ta", -1.89, 1.7, 2.05], ["Ta", 1.93, 1.7, 2.05], ["Ta", -3.86, -0.01, 0.13], ["Ta", 3.86, -0.01, 0.14], ["N", -1.94, 1.34, -3.06], ["N", 1.95, 1.34, -3.06]], "-3": [["N", 0.01, -1.83, 0.85], ["N", -0.02, -0.85, -1.89], ["N", 1.97, 0.63, 0.23], ["N", -1.97, 0.63, 0.24], ["N", 0.0, 1.9, -1.27], ["N", 0.01, 1.12, 2.08], ["Ta", 0.01, -2.55, -0.99], ["Ta", -0.01, 0.7, -3.05], ["Ta", -1.93, 2.38, -1.09], ["Ta", 1.93, 2.38, -1.1], ["Ta", -1.9, 1.73, 2.03], ["Ta", 1.92, 1.73, 2.03], ["Ta", 3.86, 0.03, 0.12], ["Ta", -3.86, 0.03, 0.11], ["N", 1.95, 1.39, -3.08], ["N", -1.95, 1.39, -3.09]]}}}, "notes": {"on all the methods": ["Charges from +3 to −3 were calculated, in a supercell of 80 atoms whose images lie 10.3 Å apart. There, at one mean-value k-point, away from Γ, VASP relaxed 161 defect structures with PBEsol, and then, with r²SCAN, the best at each charge that the defect held. A relaxation stops, often at its first step in the second functional, once it is predicted to gain under 4 meV more in the first or 8 meV in the second (16 after its first step), and that gain is counted. One that runs out of steps may have up to 50 meV left. The size correction (after Kumagai and Oba) uses a static permittivity of 34 to 57 by axis. Of the structures in PBEsol, 52 began from random distortions on the reported site, at charges of +3, +2, +1, 0, −1, −2 and −3. Where PBEsol left other forms near the best there, the lowest few were relaxed in r²SCAN too. That stage, with its finds carried to nearby charges, lowered the first supercell's own state by 0.70 eV at +3. Since the first supercell's size can decide between close structures, one more of them, at a charge of −3, was relaxed in r²SCAN in a larger one too. No clearly lower state came of that. Each of two sites of Ta had its own search through the charges. The numbers here are for the site Ta2, on which the defect costs least in r²SCAN, to within 0.05 eV, at a charge of 0.", "The levels on the other site are only for information, and are from r²SCAN's energies in the first supercell, counted from HSE06's valence-band top. On Ta1 it costs 0.26 eV more in mid-gap, and has (+5/+4) at 0.26 eV; (+4/+3) at 0.67 eV; (+3/0) at 0.70 eV; (0/−1) at 1.20 eV; (−1/−2) at 1.64 eV; (−2/−3) at 2.11 eV.", "Only the nearest neighbours are listed, so longer bonds may be left out.", "An element's sites are numbered in the order in which the structure lists them.", "Every value leaves out spin–orbit coupling, which in r²SCAN hardly changes the host's gap.", "The host was relaxed with its symmetry kept. On a coarser k-mesh that both codes took, VASP's gap with the supercell's PAW files differs from our DFT code's in HSE06 by −0.074 eV (−3.2%), and in DD-RSH-CAM by −0.147 eV (−6.4%). The conduction-band bottom is set by our DFT code's gap, so depths below it from VASP's cells would change by as much against VASP's own.", "DD-RSH-CAM's share of exact exchange comes from the electronic permittivity in r²SCAN, and wasn't made self-consistent. Fitted to the screening in the random-phase approximation on r²SCAN's bands, its inverse range is 1.43 Å⁻¹.", "The search can still miss a lower structure. In 91 settled defects of a random sample, twelve further random starting structures at each charge that they held lowered the least energy at some Fermi level by over 0.1 eV in 11, in r²SCAN's first supercell. The median of those falls was 0.4 eV (17% of the gap), and the largest 1.9 eV. Counting unstable charges too, 27 of 424 states fell by over 0.1 eV. This record's values include no such further random structures.", "To scale any error here, 0.1 eV is 4.4% of this crystal's gap in HSE06. The tests and other runs of ours that the methods' notes cite mostly used earlier builds of the programs."], "on r²SCAN": ["Aligned by the mean electrostatic potential, HSE06's valence-band top lies 0.42 eV below r²SCAN's, and its conduction-band bottom 0.26 eV above r²SCAN's, whose gap is 1.58 eV with the supercell's settings. Unless it is said below, a deep level stays put while those edges move, so its depth changes by that edge's shift.", "With r²SCAN, VASP also relaxed the states that are stable or nearly so in a larger supercell, of 160 atoms whose images lie 12.9 Å apart, and corrected them likewise. That changed their energies by +0.16 eV at +3, +0.01 eV at +2, +0.02 eV at +1, +0.01 eV at 0, +0.03 eV at −1, +0.05 eV at −2 and +0.09 eV at −3. The results include those changes, while the structures and the relaxation that follows a capture are the first cell's. Any other charge takes the change of the nearest one that was repeated. Counting from the valence-band top, the first cell alone gave (+3/+1) at 0.74 eV; (+1/0) at 0.81 eV; (0/−1) at 1.38 eV; (−1/−2) at 1.55 eV; (−2/−3) at 2.11 eV.", "The level (+3/+1) takes more than one electron at once, but there the charge +2 lies 0.10 eV higher, so near that a negative U isn't shown.", "At a charge of −3, it has 6 N at 2.01 to 2.36 Å, where Ta had 6 N at 1.95 to 2.26 Å. At a charge of −2, with one unpaired electron and 75% of the atoms' spin on one Ru, it has 6 N at 2.02 to 2.38 Å, where Ta had 6 N at 1.95 to 2.26 Å. At a charge of −1, with two unpaired electrons and 75% of the atoms' spin on one Ru, it has 6 N at 2.00 to 2.31 Å, where Ta had 6 N at 1.95 to 2.26 Å. At a charge of 0, with three unpaired electrons and 69% of the atoms' spin on one Ru, it has 6 N at 1.92 to 2.23 Å, where Ta had 6 N at 1.95 to 2.26 Å. At a charge of +1, with two unpaired electrons and 66% of the atoms' spin on one Ru, it has 6 N at 1.81 to 2.32 Å, where Ta had 6 N at 1.95 to 2.26 Å.", "By these energies the crystal can't form from N₂ at 1000 K and 1 bar (−1.03 eV for N), so the growth that needs the least of that gas is taken, whether or not it is the best.", "At a charge of −1 the defect can capture a hole from the valence-band top, which frees 1.41 eV. The atoms then move, by 1.8 amu^½ Å in mass-weighted distance, and give 0.44 eV to phonons, so the emission peaks at 0.97 eV. Of that relaxation, 0.14 eV is the correction for the cell's size, mostly for the ions' polarisation beyond it. The motion and its forces are only those within the cell. By the forces that set off that motion, the phonons' mean energy is 66 meV, and so the Huang–Rhys factor is 6.7. That makes the band 0.40 eV wide at half its height in the cold, and 0.43 eV at 300 K. The two states' parabolas cross 0.53 eV up, which is the classical barrier to capture without light. Any error in HSE06's gap passes into these energies. Stiff modes rule the phonons' mean energy, so the Huang–Rhys factor is a lower bound. This isn't the light of a transition within Ru's own d or f shells, which wasn't calculated. In our tests of an earlier version of this method in GaN, emission peaks were 0.15 to 0.9 eV too low, or 4 to 26% of its gap.", "Where Ru has a partly filled d or f shell, its levels are less sure, since r²SCAN misplaces such a shell. The spin isn't settled, since in the first supercell, with no unpaired electrons the charge of +1 lies only about 0.08 eV higher than with two. That near the conduction-band bottom, and at so high a charge, (−2/−3) may not lie in the gap at all, given the error of the correction for the cell's size. The search stops at a charge of +3, though the defect may have more electrons to lose. So a level may be missing, and the formation energy too high where the Fermi level is low.", "The level (−2/−3) lies inside r²SCAN's own conduction band, and would leave the gap if it moved with that edge to HSE06's. The charge −1 is stable by only 0.08 eV, which is within this method's error, so it may not be stable at all. Its structure at a charge of +3 isn't described here, and may differ by bonds that are broken or made.", "The chemical potentials rest on energies at 0 K in r²SCAN, by our DFT code, of the elements, the host and any competing phases, each relaxed within its symmetry and searched for lower magnetic states in small cells. Those phases were picked from lists of known and predicted crystals by earlier calculations and learned potentials' estimates, so one may have been missed. Unmeasured cells that seem to be only the host with a little of the guest weren't counted.", "The potentials depend on a compound of which our lists have no measured structure. If it isn't really so stable, the defect would usually cost less."], "on HSE06": ["Our DFT code then relaxed the perfect cell and ten of the defect's structures in HSE06, on the same lattice. The perfect cell's atoms moved by up to 0.01 Å, which gained 0.03 eV, and the defect's structures were given the same moves beforehand. The valence-band top and the gap of 2.27 eV are HSE06's by our DFT code for the crystal's own cell, whose atoms were relaxed likewise, but on a k-mesh and with its symmetry kept. That hardly changed the gap.", "At each structure's end our DFT code searched for a lower electronic state, with the net spin free. The atoms were held in that search, so it can miss a state that is lower only once they have moved. For the states that count it found none more than 0.03 eV lower.", "With r²SCAN, VASP also relaxed the states that are stable or nearly so in a larger supercell, of 160 atoms whose images lie 12.9 Å apart, and corrected them likewise. That changed their energies by +0.16 eV at +3, +0.01 eV at +2, +0.02 eV at +1, +0.01 eV at 0, +0.03 eV at −1, +0.05 eV at −2 and +0.09 eV at −3. HSE06 wasn't run in that cell, and its energies at those charges are given the same changes. Any other charge takes the change of the nearest one that was repeated.", "As the Fermi level rises through the gap, the defect's charge goes from +3 to 0, then −1, then −2. (+3/0) lies 0.87 eV above the valence-band top and 1.41 eV below the conduction-band bottom. It takes more than one electron at once (negative U), and there the charge +2 lies 0.61 eV higher and +1 lies 0.08 eV higher. (0/−1) lies 1.23 eV above the valence-band top and 1.04 eV below the conduction-band bottom. (−1/−2) lies 1.54 eV above the valence-band top and 0.73 eV below the conduction-band bottom.", "Counting from the valence-band top, the study from r²SCAN's energies, in the same gap, has (+3/+1) at 0.66 eV; (+1/0) at 0.80 eV; (0/−1) at 1.41 eV; (−1/−2) at 1.57 eV; (−2/−3) at 2.15 eV.", "At a charge of −2, with one unpaired electron and 75% of the atoms' spin on one Ru, it has 6 N at 2.04 to 2.35 Å, where Ta had 6 N at 1.95 to 2.25 Å. At a charge of −1, with two unpaired electrons and 71% of the atoms' spin on one Ru, it has 6 N at 1.99 to 2.30 Å, where Ta had 6 N at 1.95 to 2.25 Å. At a charge of 0, with three unpaired electrons and 64% of the atoms' spin on one Ru, it has 6 N at 1.92 to 2.23 Å, where Ta had 6 N at 1.95 to 2.25 Å. At a charge of +3, with two unpaired electrons and 70% of the atoms' spin on one Ru, it has 6 N at 1.94 to 2.23 Å, where Ta had 6 N at 1.95 to 2.25 Å, and 2 N atoms have moved 1.2 Å off their sites, and two N have formed a bond of 1.18 Å.", "The defect's own relaxation in HSE06 gained 0.07 eV at +3, 0.08 eV at +2, 0.07 eV at +1, 0.01 eV at 0, 0.02 eV at −1, 0.03 eV at −2 and 0.06 eV at −3.", "At a charge of −1 the defect can capture a hole from the valence-band top, which frees 1.23 eV. The atoms then move, by 1.6 amu^½ Å in mass-weighted distance, and give 0.48 eV to phonons, so the emission peaks at 0.75 eV. Of that relaxation, 0.16 eV is the correction for the cell's size, mostly for the ions' polarisation beyond it. The motion and its forces are only those within the cell. By the forces that set off that motion, the phonons' mean energy is 71 meV, and so the Huang–Rhys factor is 6.8. That makes the band 0.44 eV wide at half its height in the cold, and 0.47 eV at 300 K. The two states' parabolas cross 0.29 eV up, which is the classical barrier to capture without light. Any error in HSE06's gap passes into these energies. Stiff modes rule the phonons' mean energy, so the Huang–Rhys factor is a lower bound. This isn't the light of a transition within Ru's own d or f shells, which wasn't calculated. This hybrid's light, as it's calculated here, wasn't checked against measurement.", "Where Ru has a partly filled d or f shell, its levels are less sure, since its starting structures and spins come from semilocal functionals, and a hybrid too can misplace such a shell. The search stops at a charge of +3, though the defect may have more electrons to lose. So a level may be missing where the Fermi level is low."], "on DD-RSH-CAM": ["Our DFT code then relaxed the perfect cell and eleven of the defect's structures in DD-RSH-CAM, on the same lattice. The perfect cell's atoms moved by up to 0.01 Å, which gained 0.04 eV, and the defect's structures were given the same moves beforehand. The valence-band top and the gap of 2.31 eV are DD-RSH-CAM's by our DFT code for the crystal's own cell, whose atoms were relaxed likewise, but on a k-mesh and with its symmetry kept. That widened the gap by 0.01 eV. DD-RSH-CAM's share of exact exchange falls from 100% at short range to 11% at long range, which is the inverse of the crystal's electronic permittivity, and is half way between at 0.3 Å. Where a band edge is made of d levels whose shell isn't full, DD-RSH-CAM's gap can be far too wide: by 1 to 3 eV in the monoxides from MnO to NiO (Liu et al., 2020, J. Phys.: Condens. Matter 32, 015502). In our tests it is 0.7 eV too wide in TiO₂, whose shell is empty, and in LiCoO₂, whose cobalt has no moment, it is 6.5 eV where HSE06 gives 4.2.", "At each structure's end our DFT code searched for a lower electronic state, with the net spin free. The atoms were held in that search, so it can miss a state that is lower only once they have moved. For the states that count it found none more than 0.03 eV lower.", "At a charge of +1 the defect was also relaxed from the structure and spin that it has in HSE06, which gave no clearly lower state that it holds tightly.", "With r²SCAN, VASP also relaxed the states that are stable or nearly so in a larger supercell, of 160 atoms whose images lie 12.9 Å apart, and corrected them likewise. That changed their energies by +0.16 eV at +3, +0.01 eV at +2, +0.02 eV at +1, +0.01 eV at 0, +0.03 eV at −1, +0.05 eV at −2 and +0.09 eV at −3. DD-RSH-CAM wasn't run in that cell, and its energies at those charges are given the same changes. Any other charge takes the change of the nearest one that was repeated.", "As the Fermi level rises through the gap, the defect's charge goes from +3 to 0, then −1, then −2. (+3/0) lies 0.96 eV above the valence-band top and 1.35 eV below the conduction-band bottom. It takes more than one electron at once (negative U), and there the charge +2 lies 0.96 eV higher and +1 lies 0.38 eV higher. (0/−1) lies 1.28 eV above the valence-band top and 1.03 eV below the conduction-band bottom. (−1/−2) lies 1.59 eV above the valence-band top and 0.72 eV below the conduction-band bottom.", "Counting from the valence-band top, the study from r²SCAN's energies, in HSE06's gap of 2.3 eV, has (+3/+1) at 0.66 eV; (+1/0) at 0.80 eV; (0/−1) at 1.41 eV; (−1/−2) at 1.57 eV; (−2/−3) at 2.15 eV. That puts (+3/+1) 1.61 eV, (+1/0) 1.47 eV, (0/−1) 0.86 eV, (−1/−2) 0.70 eV and (−2/−3) 0.12 eV below HSE06's conduction-band bottom.", "At a charge of −2, with one unpaired electron and 77% of the atoms' spin on one Ru, it has 6 N at 2.05 to 2.34 Å, where Ta had 6 N at 1.94 to 2.25 Å. At a charge of −1, with two unpaired electrons and 74% of the atoms' spin on one Ru, it has 6 N at 1.99 to 2.29 Å, where Ta had 6 N at 1.94 to 2.25 Å. At a charge of 0, with three unpaired electrons and 67% of the atoms' spin on one Ru, it has 6 N at 1.92 to 2.23 Å, where Ta had 6 N at 1.94 to 2.25 Å. At a charge of +3, with two unpaired electrons and 73% of the atoms' spin on one Ru, it has 6 N at 1.94 to 2.23 Å, where Ta had 6 N at 1.94 to 2.25 Å, and 2 N atoms have moved 1.2 Å off their sites, and two N have formed a bond of 1.16 Å.", "The defect's own relaxation in DD-RSH-CAM gained 0.12 eV at +3, 0.09 eV at +2, 0.05 eV at +1, 0.01 eV at 0, 0.03 eV at −1, 0.04 eV at −2 and 0.07 eV at −3.", "At a charge of −1 the defect can capture a hole from the valence-band top, which frees 1.28 eV. The atoms then move, by 1.5 amu^½ Å in mass-weighted distance, and give 0.45 eV to phonons, so the emission peaks at 0.83 eV. Of that relaxation, 0.16 eV is the correction for the cell's size, mostly for the ions' polarisation beyond it. The motion and its forces are only those within the cell. By the forces that set off that motion, the phonons' mean energy is 72 meV, and so the Huang–Rhys factor is 6.2. That makes the band 0.42 eV wide at half its height in the cold, and 0.45 eV at 300 K. The two states' parabolas cross 0.39 eV up, which is the classical barrier to capture without light. Any error in DD-RSH-CAM's gap passes into these energies. Stiff modes rule the phonons' mean energy, so the Huang–Rhys factor is a lower bound. This isn't the light of a transition within Ru's own d or f shells, which wasn't calculated. This hybrid's light, as it's calculated here, wasn't checked against measurement.", "Where Ru has a partly filled d or f shell, its levels are less sure, since its starting structures and spins come from semilocal functionals, and a hybrid too can misplace such a shell. The search stops at a charge of +3, though the defect may have more electrons to lose. So a level may be missing where the Fermi level is low."]}, "run_times": ["HSE06 single point, with a search for lower states, in our DFT code, 2 runs (80 atoms): 618 to 1,401 s each on 8 vCPUs (AMD EPYC, Intel Xeon).", "HSE06 relaxation, with a search for lower states, in our DFT code, 11 runs (80 atoms): 414 to 8,271 s each on 8 vCPUs (AMD EPYC, Intel Xeon).", "HSE06 band edges of the host in our DFT code (16 atoms): 33 s on 16 vCPUs (AMD EPYC).", "HSE06 relaxation of the host's own cell in our DFT code (16 atoms): 104 s on 8 vCPUs (AMD EPYC).", "HSE06 band edges of the host in our DFT code (16 atoms): 78 s on 8 vCPUs (AMD EPYC).", "DD-RSH-CAM single point, with a search for lower states, in our DFT code, 2 runs (80 atoms): 937 to 1,279 s each on 8 vCPUs (AMD EPYC, Intel Xeon).", "DD-RSH-CAM relaxation, with a search for lower states, in our DFT code, 12 runs (80 atoms): 778 to 12,594 s each on 8 vCPUs (AMD EPYC, Intel Xeon).", "DD-RSH-CAM band edges of the host in our DFT code (16 atoms): 43 s on 16 vCPUs (AMD EPYC).", "DD-RSH-CAM relaxation of the host's own cell in our DFT code (16 atoms): 138 s on 8 vCPUs (AMD EPYC).", "DD-RSH-CAM band edges of the host in our DFT code (16 atoms): 245 s on 8 vCPUs (Intel Xeon).", "HSE06 single point of a reference in our DFT code, 2 runs (1 to 2 atoms): 31 to 34 s each on 8 vCPUs (AMD EPYC).", "r²SCAN single point, with a search for lower states, in our DFT code, 7 runs (80 atoms): 58 to 328 s each on 8 vCPUs (AMD EPYC, Intel Xeon).", "r²SCAN single point of a reference in our DFT code, 2 runs (1 to 2 atoms): 5 to 7 s each on 8 vCPUs (AMD EPYC).", "G₀W₀ of the host in our DFT code (16 atoms): 69 s on 16 vCPUs (Intel Xeon).", "G₀W₀ of a doped supercell in our DFT code (80 atoms): 196 s on 16 vCPUs (Intel Xeon)."]}